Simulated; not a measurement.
{"formula": "LaIr3B2", "space_group": "P6/mmm", "property": "Bader charges", "method": {"name": "r²SCAN, with Bader's analysis of the density", "program": "our DFT code", "known_error": "In our tests on over 100 crystals, our DFT code's and VASP's mean charges of an element differed by 0.01 e in the median, and by about 0.3 e at most, in perchlorates, where our DFT code's match a calculation with all the electrons."}, "notes": ["A Bader charge is not an oxidation state: in a salt it's usually smaller, and in an alloy it also counts how the atoms share the space.", "Our own script averages the atoms' charges, and gives any maximum of the density on a bond between two like atoms of a non-metal or metalloid to those atoms.", "Electrons between the atoms, as in an electride, count as an atom's unless the density has a maximum there.", "The values leave out spin–orbit coupling."], "structure": {"cell": {"a": 5.567, "c": 3.104}, "sites": [["La", "1a", 0, 0, 0], ["Ir", "3g", 0.5, 0, 0.5], ["B", "2c", "1/3", "2/3", 0]], "relaxed_in": "r²SCAN", "starting_structure": "a measured one from the Crystallography Open Database"}, "values": {"mean_charges_e": {"La": 1.56, "Ir": -0.53, "B": 0.01}, "mean_basin_volumes_Å3": {"La": 17.7, "Ir": 17.1, "B": 7.2}}, "ground_state": {"method": "r²SCAN", "program": "our DFT code", "energy_above_hull_meV_per_atom": 41, "magnetic_order": "none"}, "run_times": {"this_property": ["Our DFT code, r²SCAN single point with Bader charges (6 atoms, 1,296 k-points): 18 s on 4 vCPUs (AMD EPYC)."]}}